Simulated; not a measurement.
{"formula": "Pd3Au2Al2", "space_group": "C2/m", "property": "relaxed structure and formation energy", "method": {"name": "r²SCAN", "program": "dft", "known_error": "On alloys and other crystals with few anions or none in our tests, it missed measured formation enthalpies by 0.05 eV per atom and volumes by 1.5% on average. Its competing phases and elements may have used any of our builds. Put on one zero, their energies agreed within 0.13 meV per atom in nine of ten, but about one magnetic run in fifty ended in another state."}, "notes": ["A learned potential took the relaxation's first steps, and DFT finished it. No distortion of lower symmetry was looked for, except any that an order of spins or orbitals brings, so the crystal may be unstable against one.", "The values with spin–orbit coupling rest on a further run, with no atom moved. All the others leave it out.", "The hull is built from a list of measured and predicted phases of these elements, in the same method. Most of those were relaxed by a learned potential and then loosely by DFT, which in a few left the potential's cell as it was.", "In our tests the cohesive energies of 22 transition metals missed by 0.4 eV per atom on average, and a compound carries its elements' errors in proportion.", "The states at the Fermi level are averaged over about 0.1 eV.", "A label such as Pd1 counts that element's sites, in the structure's order.", "The formation energy is relative to fcc Pd (ferromagnetic in r²SCAN, unlike the real metal; the moments lower that metal by about 10 meV per Pd atom), fcc Au and fcc Al.", "Our list of phases has no other structure of this formula, so none was compared."], "values": {"formation_energy_eV_per_atom": -0.558, "energy_above_hull_meV_per_atom": 77, "cohesive_energy_eV_per_atom": 4.32, "band_gap_eV": 0.0, "states_at_fermi_level_per_eV_per_atom": 0.3, "unenhanced_sommerfeld_coefficient_mJ_per_K2_per_mol_of_atoms": 0.72, "density_g_per_cm3": 11.72, "volume_Å3_per_atom": 15.53, "magnetic_order": "none", "formation_energy_with_spin_orbit_eV_per_atom": -0.565, "band_gap_with_spin_orbit_eV": 0.0, "states_at_fermi_level_with_spin_orbit_per_eV_per_atom": 0.31, "dimensions_of_bonding": 3, "is_polar": false, "nearest_neighbours_Å": {"Pd–Al": 2.57, "Au–Al": 2.61}, "neighbours": {"Pd1": "4 Al at 2.63 Å, 2 Pd at 2.79 Å and 4 Au at 2.82 Å", "Pd2": "3 Al (2 at 2.57 and 1 at 2.60 Å), 4 Pd (1 at 2.70, 1 at 2.79 and 2 at 2.82 Å) and 5 Au (1 at 2.85, 2 at 2.94 and 2 at 2.95 Å) [distorted cuboctahedron]", "Au": "4 Al (2 at 2.61, 1 at 2.68 and 1 at 2.78 Å) and 7 Pd at 2.82 to 2.95 Å", "Al": "5 Pd (2 at 2.57, 1 at 2.60 and 2 at 2.63 Å) and 4 Au (2 at 2.61, 1 at 2.68 and 1 at 2.78 Å)"}, "shortest_distances_of_other_pairs_Å": {"Au–Au": 3.54, "Al–Al": 3.58}, "lowest_mixture_of_other_formulas": [{"formula": "Pd3AuAl2", "space_group": "P2_1/m", "share_of_atoms": 0.857, "formation_energy_eV_per_atom": -0.741, "structure_is_by_analogy": true}, {"formula": "Au", "share_of_atoms": 0.143}], "energy_above_that_mixture_meV_per_atom": 77}, "structure": {"cell": {"a": 8.822, "b": 3.854, "c": 6.603, "beta": 104.42}, "sites": [["Pd", "2a", 0, 0, 0], ["Pd", "4i", 0.1317, 0, 0.4308], ["Au", "4i", 0.3866, 0, 0.2376], ["Al", "4i", 0.3191, 0, 0.8028]], "relaxed_in": "r²SCAN", "before_relaxation": {"source": "a calculated one from the Alexandria database", "space_group": "C2/m", "cell": {"a": 8.864, "b": 3.901, "c": 6.679, "beta": 104.86}, "sites": [["Pd", "2a", 0, 0, 0], ["Pd", "4i", 0.1316, 0, 0.4305], ["Au", "4i", 0.3871, 0, 0.2384], ["Al", "4i", 0.3184, 0, 0.8031]]}}, "notes_on_the_results": {"notes": ["No lower state came from starting with parallel spins."]}, "run_times": {"relaxation_and_ground_state": ["The learned potential PET-MAD, first guess at the structure, which DFT may not use (7 atoms): 14 s on 4 vCPUs (AMD EPYC).", "r²SCAN single point, 5 runs (7 atoms): from 8 s (300 k-points, light settings) to 18 s (810 k-points) on 4 vCPUs (AMD EPYC), summing to 62 s.", "r²SCAN relaxation (7 atoms, 400 k-points, 6 steps): 11 s on 16 vCPUs (AMD EPYC).", "r²SCAN single point with band energies (7 atoms, 400 k-points, bands at 514 k-points): 9 s on 16 vCPUs (AMD EPYC).", "r²SCAN single point with density of states (7 atoms, 192 k-points, 1,536-point k-mesh for the density of states): 8 s on 16 vCPUs (AMD EPYC).", "r²SCAN+SOC single point with density of states (7 atoms, 192 k-points, 1,536-point k-mesh for the density of states): 28 s on 16 vCPUs (AMD EPYC).", "Together these used 20 vCPU-minutes."]}}